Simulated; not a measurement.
{"formula": "Dy2O3", "space_group": "C2/m", "property": "orbital make-up of the electronic states", "method": {"name": "r²SCAN, with Löwdin's projections of the states", "program": "our DFT code", "known_error": "In our tests on 61 crystals, our DFT code and VASP agreed within 0.05 eV on a centre and 1 point on a share nine times in ten, but another choice of orbitals often changes a share by 10 to 60% of itself, and typically moves a centre by 0.1 eV, or by 0.3 for an early metal's d and 0.7 for a metal's p."}, "notes": ["Our DFT code projects the states on free atoms' orbitals, made orthogonal by Löwdin's method, and our own script averages over energy, so counts and shares are approximate.", "A shell's centre is the mean energy of the middle 80% of its filled states, over all its element's atoms, and its marks are the means around their 10% and 90% points. Its count includes its share of the bonds, so a formally empty shell has one too.", "What a shell has below the lowest energy that is counted, as in the 2s bands of N, O and F, is left out, so its count can be short.", "Energies are from the valence-band top, and states are counted down to −12 eV. A shell may have gaps between its marks, so its centre is a mean and needn't be a level. Weight in a distant band can pull a mark far out, and the centre too.", "The shares of the highest filled and the lowest empty state are means over any states that are degenerate with them. Those within 0.3 eV can differ, since a flatter band nearby can outweigh that state.", "The rest of the states lies in shells that aren't named, such as most elements' outer s, or in no orbital, as between the atoms. Most metals' empty p shells aren't projected on, so their neighbours' counts and shares take in part of that weight.", "The d shell of Dy is wide enough to take in part of the neighbours' states, so its weight in the filled states can be too high.", "The remaining notes are on the crystal's structure and ground state.", "Dy is calculated as trivalent, with its 4f electrons held in the core, so their moment and levels are left out. Its PAW file is pslibrary's, regenerated with an added f projector that was set by agreement with VASP.", "The gap in r²SCAN is usually too narrow, but the 4f levels that are left out, above all Pr's and Tb's, can really lie inside a wide gap, and make the real one narrower still."], "caution": "The crystal's structure or ground state is in some doubt; see the notes after the results.", "values": {"filled_shells": {"Dy 5d": {"electrons_per_atom": 1.2, "centre_eV": -2.17, "lower_mark_eV": -3.2, "upper_mark_eV": -0.9}, "O 2p": {"electrons_per_atom": 4.9, "centre_eV": -1.54, "lower_mark_eV": -2.9, "upper_mark_eV": -0.3}}, "shares_within_0.3_eV_of_the_valence_band_top_percent": {"O 2p": 94, "Dy 5d": 3, "the rest": 3}, "shares_within_0.3_eV_of_the_conduction_band_bottom_percent": {"Dy 5d": 79, "O 2p": 14, "the rest": 7}, "shares_of_the_highest_filled_state_percent": {"O 2p": 96, "Dy 5d": 2, "the rest": 2}, "shares_of_the_lowest_empty_state_percent": {"Dy 5d": 76, "O 2p": 14, "the rest": 10}}, "structure": {"cell": {"a": 13.91, "b": 3.486, "c": 8.596, "beta": 100.07}, "sites": [["Dy", "4i", 0.135, 0, 0.487], ["Dy", "4i", 0.1907, 0, 0.1373], ["Dy", "4i", 0.4669, 0, 0.1869], ["O", "2a", 0, 0, 0], ["O", "4i", 0.0287, 0, 0.6564], ["O", "4i", 0.2941, 0, 0.3764], ["O", "4i", 0.3251, 0, 0.0299], ["O", "4i", 0.3721, 0, 0.7175]], "relaxed_in": "r²SCAN", "starting_structure": "a calculated one from the Open Quantum Materials Database"}, "ground_state": {"method": "r²SCAN", "program": "our DFT code", "energy_above_hull_meV_per_atom": 27, "magnetic_order_without_4f_moments": "none"}, "notes_on_the_results": {"notes": ["The remaining notes are on the crystal's structure and ground state.", "The crystal lies 27 meV per atom above another structure of this formula, one from the Materials Project in space group Ia-3."]}, "run_times": {"this_property": ["Our DFT code, r²SCAN single point with density of states (15 atoms, 192 k-points, 1,792-point k-mesh for the density of states): 39 s on 16 vCPUs (AMD EPYC)."]}}